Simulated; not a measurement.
{"material": "amorphous Ti₄₆Ta₃₄Al₂₀ oxide", "family": "optical oxide films and glasses", "design": {"base": "Ti", "second": "Al", "second_percent": 20, "third": "Ta", "third_percent": 34, "fourth": null, "fourth_percent": 0}, "nominal_atomic_percent": {"Al": 6.51, "O": 67.43, "Ta": 11.07, "Ti": 14.98}, "method": "One cell of this glass, which learned potentials quenched from the melt and DFT then relaxed. One cell's values scatter about the glass's. Springs kept the hot anions from pairing. So fast a quench leaves more disorder than a real glass has, and the composition may really crystallise or unmix. VASP then calculated the cells in r²SCAN+rVV10 at one k-point, without spin. A cell counts as relaxed if no force is over 0.15 eV/Å. A learned potential proposes how the ions follow a strain or a field, and directions in which it slides are pinned. That can leave one cell's modulus a fifth too high. The moduli are Voigt's averages, an upper bound. Neighbours are counted within 1.32 times the cation's usual distance to its three nearest anions, and their means are over the cations. The mean bond length averages each kind of bond's median. The formation energy is from the elements' crystals and molecules, whose runs had their own cutoff and k-meshes, with no correction. The electrons' responses are plain r²SCAN's. The spectrum is of independent electrons on a finer mesh, with the empty bands raised by HSE06's shift. Tauc's line is fitted where α is 30,000 to 200,000 per cm, and no gap is given where it ends well below the cells' lowest transitions. The index is at 633 nm, from ε∞ in a finite field, with that spectrum's dispersion.", "check_against_measurements": {"summary": "Against measurements on dense films and bulk glasses of oxides and oxynitrides, this method's mean error, and its root-mean-square error in a change, were: density 1% low and 5% (45 cases); Young's modulus 18% low and 21% (29 cases); index 1% high and 3% (34 cases); dielectric constant κ 3% low and 37% (76 cases); Tauc gap 13% low and 23% (31 cases, and 1 with no value). Over amorphous materials of all sorts, they were 1% high and 2% for 50 bond lengths, and 1% high and 13% for 53 coordination numbers. No formation energy or thermal conductivity was compared.", "properties": {"density": {"bar": "met", "least_change_taken_as_resolved": "12%"}, "Young's modulus": {"bar": "missed, with an error in a change of 21% (23% among films), against a bar of 11% and 64% for predicting no change", "least_change_taken_as_resolved": "26%"}, "refractive index": {"bar": "missed, with an error in a change of 4.1% among films, against a bar of 3.5% and 19% for predicting no change", "least_change_taken_as_resolved": "7%"}, "dielectric constant κ": {"bar": "missed, with an error in a change of 37% (45% among films), against a bar of 15% and 90% for predicting no change", "least_change_taken_as_resolved": "57%"}, "Tauc gap": {"bar": "missed, with an error in a change of 23%, against a bar of 9% and 39% for predicting no change", "least_change_taken_as_resolved": "26%"}, "mean bond length": {"bar": "missed, with an error in a change of 2.7% among films, against a bar of 2% and 22% for predicting no change", "least_change_taken_as_resolved": "4%"}, "mean coordination number": {"bar": "missed, with an error in a change of 13% (15% among films), against a bar of 10% and 69% for predicting no change", "least_change_taken_as_resolved": "17%"}}}, "atoms_in_the_cell": {"Al": 7, "O": 70, "Ta": 11, "Ti": 16}, "density_g_per_cm3": 5.309, "youngs_modulus_gpa": 109.663, "mean_coordination": 5.353, "mean_bond_length_angstrom": 1.932, "formation_energy_ev_per_atom": -3.168, "bulk_modulus_gpa": 81.632, "shear_modulus_gpa": 42.968, "failures": [], "structure_from_the_learned_potential": {"cubic_cell_side_angstrom": 10.823, "positions_angstrom": {"Al": [[9.892, 6.571, 9.275], [4.829, 10.219, 7.559], [1.688, 2.238, 1.109], [7.283, 6.373, 7.605], [0.745, 7.066, 6.955], [6.457, 4.729, 5.204], [7.271, 3.086, 9.858]], "O": [[7.473, 2.753, 2.197], [7.472, 9.732, 5.531], [9.624, 7.503, 4.188], [6.653, 6.185, 2.032], [5.138, 4.681, 3.906], [5.345, 6.621, 10.513], [1.685, 3.515, 2.524], [4.873, 8.025, 2.245], [3.967, 7.036, 4.694], [6.351, 9.556, 8.127], [6.381, 0.102, 2.025], [0.171, 2.766, 0.4], [6.267, 4.001, 0.27], [8.21, 6.349, 9.037], [0.934, 8.15, 5.627], [2.122, 6.372, 10.53], [10.014, 10.16, 6.887], [3.926, 4.474, 9.376], [4.018, 8.806, 6.919], [10.486, 4.244, 4.682], [5.335, 0.825, 6.613], [0.188, 5.156, 9.218], [10.733, 8.776, 1.928], [10.719, 9.997, 4.147], [7.775, 4.29, 4.026], [3.923, 0.257, 8.807], [7.699, 4.99, 6.535], [10.299, 3.223, 7.395], [6.59, 1.536, 4.534], [1.208, 0.867, 2.132], [9.003, 9.484, 9.226], [7.298, 8.779, 3.251], [2.853, 0.576, 5.611], [2.211, 7.993, 2.121], [4.838, 1.498, 10.69], [3.199, 3.33, 0.628], [10.005, 2.284, 3.08], [2.186, 9.385, 4.111], [1.587, 10.0, 7.558], [10.507, 1.179, 8.746], [7.393, 1.555, 10.664], [10.358, 7.303, 0.013], [8.871, 3.688, 9.733], [5.514, 6.392, 7.208], [1.743, 3.386, 9.194], [0.816, 6.163, 3.245], [8.052, 7.781, 6.786], [4.035, 5.431, 1.921], [0.352, 1.202, 5.721], [5.46, 9.37, 10.77], [4.847, 9.996, 4.177], [8.54, 0.451, 3.627], [9.413, 4.892, 1.954], [8.554, 2.515, 5.826], [0.456, 9.632, 10.422], [10.309, 5.892, 6.764], [6.52, 2.867, 8.313], [7.873, 8.249, 0.602], [2.291, 1.174, 10.495], [3.138, 3.251, 4.667], [4.736, 2.34, 2.476], [9.356, 10.772, 1.115], [3.371, 2.566, 7.613], [2.342, 6.311, 7.464], [2.798, 8.898, 10.348], [6.61, 6.564, 4.684], [3.561, 10.514, 1.701], [5.557, 3.332, 5.972], [0.101, 7.857, 8.385], [8.008, 0.732, 7.446]], "Ta": [[0.66, 8.049, 3.575], [3.919, 2.121, 5.953], [1.332, 8.033, 0.424], [6.633, 10.563, 3.877], [3.663, 3.714, 2.857], [10.326, 0.401, 2.663], [1.233, 10.324, 5.702], [10.581, 3.063, 9.449], [3.921, 10.371, 10.641], [7.949, 7.947, 4.795], [3.462, 2.362, 9.597]], "Ti": [[0.105, 4.461, 2.991], [2.084, 5.272, 9.108], [8.282, 2.299, 3.884], [9.528, 4.413, 6.209], [0.09, 9.826, 8.591], [7.99, 9.629, 7.577], [7.677, 4.635, 2.176], [6.816, 2.053, 6.769], [9.381, 9.15, 0.268], [9.819, 1.346, 6.937], [3.649, 9.297, 2.993], [5.111, 6.471, 3.339], [6.154, 7.836, 0.803], [4.006, 7.101, 6.571], [4.711, 5.019, 0.152], [6.261, 1.662, 1.174]]}}, "structure_relaxed_by_dft": {"cubic_cell_side_angstrom": 10.833, "positions_angstrom": {"Al": [[9.911, 6.552, 9.339], [4.863, 10.241, 7.621], [1.551, 2.117, 1.208], [7.302, 6.359, 7.537], [0.804, 7.039, 7.043], [6.338, 4.734, 5.109], [7.417, 3.118, 9.743]], "O": [[7.816, 2.66, 2.0], [7.442, 9.705, 5.498], [9.598, 7.497, 4.178], [6.359, 6.023, 1.863], [4.775, 4.802, 4.068], [5.34, 6.824, 10.438], [1.55, 3.532, 2.6], [4.821, 8.1, 2.279], [3.916, 7.244, 4.716], [6.386, 9.545, 8.136], [6.391, 0.182, 2.031], [0.112, 2.651, 0.375], [6.578, 4.102, 0.164], [8.261, 6.287, 8.949], [1.001, 8.102, 5.685], [2.049, 6.435, 10.641], [10.075, 10.135, 6.892], [3.978, 4.452, 9.796], [4.043, 8.824, 7.005], [10.046, 4.174, 4.52], [5.38, 0.806, 6.623], [0.262, 5.186, 9.218], [10.706, 8.827, 2.0], [10.655, 9.897, 4.253], [7.461, 4.19, 3.817], [3.97, 0.266, 8.866], [7.701, 5.042, 6.364], [10.379, 3.192, 7.368], [6.664, 1.597, 4.536], [1.152, 0.687, 2.139], [8.98, 9.471, 9.216], [7.295, 8.829, 3.199], [2.84, 0.496, 5.922], [2.157, 8.016, 2.236], [4.894, 1.587, 10.711], [3.06, 3.04, 0.88], [10.107, 2.153, 3.056], [2.145, 9.502, 4.174], [1.591, 9.892, 7.668], [10.56, 1.144, 8.727], [7.438, 1.548, 10.484], [10.324, 7.308, 0.074], [8.999, 3.744, 9.67], [5.532, 6.396, 7.151], [1.8, 3.438, 9.321], [0.778, 6.143, 3.356], [8.05, 7.769, 6.726], [3.898, 5.462, 1.873], [0.354, 1.171, 5.702], [5.465, 9.5, 10.797], [4.85, 10.124, 4.21], [8.579, 0.483, 3.689], [9.359, 4.932, 1.911], [8.598, 2.535, 5.824], [0.385, 9.633, 10.473], [10.487, 5.821, 6.62], [6.723, 2.972, 8.174], [7.844, 8.165, 0.605], [2.302, 1.104, 10.514], [3.298, 2.725, 4.392], [5.214, 2.885, 2.21], [9.226, 10.703, 1.144], [3.485, 2.672, 7.703], [2.415, 6.34, 7.581], [2.769, 8.937, 10.484], [6.532, 6.555, 4.527], [3.606, 10.619, 1.785], [5.531, 3.32, 5.943], [0.057, 7.817, 8.417], [8.046, 0.696, 7.354]], "Ta": [[0.649, 8.05, 3.676], [3.956, 2.037, 6.027], [1.273, 8.076, 0.525], [6.668, 10.645, 3.88], [3.65, 3.663, 2.727], [10.281, 0.204, 2.691], [1.203, 10.278, 5.808], [10.674, 3.039, 9.422], [3.842, 10.444, 10.712], [7.896, 7.919, 4.732], [3.486, 2.399, 9.693]], "Ti": [[0.032, 4.517, 2.955], [2.163, 5.321, 9.256], [8.452, 2.408, 3.819], [9.52, 4.42, 6.23], [0.074, 9.842, 8.637], [8.001, 9.61, 7.531], [7.617, 4.536, 1.976], [6.89, 2.08, 6.66], [9.317, 9.137, 0.24], [9.844, 1.345, 6.918], [3.64, 9.387, 3.09], [4.929, 6.492, 3.34], [6.097, 8.012, 0.823], [4.004, 7.144, 6.593], [5.066, 5.249, 0.331], [6.417, 1.696, 1.08]]}}, "run_times": ["melt and quench on the learned potential PET-MAD-S 1.6 (with VASP's single points, to correct its pressure), 6 runs (101 to 104 atoms): 6,769 to 15,631 s each on 4 vCPUs (AMD EPYC).", "r²SCAN+rVV10 relaxation in VASP, 6 runs (101 to 104 atoms): 433 to 2,782 s each on 16 vCPUs (AMD EPYC).", "r²SCAN response to a field in VASP, 4 runs (101 to 102 atoms): 918 to 2,012 s each on 16 vCPUs (AMD EPYC, Intel Xeon).", "r²SCAN+rVV10 force constants in VASP, 4 runs (101 to 102 atoms): 611 to 878 s each on 16 vCPUs (AMD EPYC).", "r²SCAN+rVV10 elastic constants in VASP, 6 runs (101 to 104 atoms): 1,100 to 2,607 s each on 16 vCPUs (AMD EPYC, Intel Xeon).", "HSE06 levels in VASP, 4 runs (101 to 102 atoms): 134 to 275 s each on 16 vCPUs (AMD EPYC, Intel Xeon).", "r²SCAN optical spectrum in VASP, 4 runs (101 to 102 atoms): 748 to 884 s each on 16 vCPUs (AMD EPYC)."]}